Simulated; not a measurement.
{"formula": "C8H12Br4CuN6", "space_group": "P2_1/c", "property": "orbital make-up of the electronic states", "method": {"name": "r²SCAN+rVV10, with Löwdin's projections of the states", "program": "our DFT code", "known_error": "In our tests on 61 crystals, our DFT code and VASP agreed within 0.05 eV on a centre and 1 point on a share nine times in ten, but another choice of orbitals often changes a share by 10 to 60% of itself, and typically moves a centre by 0.1 eV, or by 0.3 for an early metal's d and 0.7 for a metal's p."}, "notes": ["Our DFT code projects the states on free atoms' orbitals, made orthogonal by Löwdin's method, and our own script averages over energy, so counts and shares are approximate.", "A shell's centre is the mean energy of the middle 80% of its filled states, over all its element's atoms, and its marks are the means around their 10% and 90% points. Its count includes its share of the bonds, so a formally empty shell has one too.", "Energies are from the valence-band top, and states are counted down to −12 eV. A shell may have gaps between its marks, so its centre is a mean and needn't be a level. Weight in a distant band can pull a mark far out, and the centre too.", "The shares of the highest filled and the lowest empty state are means over any states that are degenerate with them. Those within 0.3 eV can differ, since a flatter band nearby can outweigh that state.", "The rest of the states lies in shells that aren't named, such as most elements' outer s, or in no orbital, as between the atoms. Most metals' empty p shells aren't projected on, so their neighbours' counts and shares take in part of that weight.", "These states are calculated without spin–orbit coupling, which would split Br 4p.", "The remaining notes are on the crystal's structure and ground state.", "r²SCAN binds monovalent Cu in halides too weakly against divalent Cu and the metal, by 0.3 to 0.5 eV for each Cu atom in our tests against measurement. So it makes the real CuCl, CuBr and CuI unstable, and halides with less Cu too stable.", "Without a U, the gap in r²SCAN+rVV10 of a compound with moments on an open d shell can be several times too narrow.", "r²SCAN+rVV10 can choose the wrong magnetic order, or give one to a crystal that really has none."], "caution": "Some of these results are doubtful; see the notes after them.", "values": {"filled_shells": {"Cu 3d": {"electrons_per_atom": 9.4, "centre_eV": -1.9, "lower_mark_eV": -3.4, "upper_mark_eV": -0.6}, "C 2p": {"electrons_per_atom": 2.3, "centre_eV": -6.17, "lower_mark_eV": -9.5, "upper_mark_eV": -2.6}, "N 2p": {"electrons_per_atom": 3.4, "centre_eV": -5.77, "lower_mark_eV": -9.8, "upper_mark_eV": -1.6}, "H 1s": {"electrons_per_atom": 0.5, "centre_eV": -7.35, "lower_mark_eV": -10.0, "upper_mark_eV": -4.5}, "Br 4p": {"electrons_per_atom": 5.6, "centre_eV": -1.61, "lower_mark_eV": -3.2, "upper_mark_eV": -0.6}}, "shares_within_0.3_eV_of_the_valence_band_top_percent": {"Br 4p": 75, "Cu 3d": 21, "C 2p": 1, "N 2p": 1, "the rest": 2}, "shares_within_0.3_eV_of_the_conduction_band_bottom_percent": {"Br 4p": 49, "Cu 3d": 45, "C 2p": 2, "N 2p": 1, "the rest": 2}, "shares_of_the_highest_filled_state_percent": {"Br 4p": 77, "Cu 3d": 19, "C 2p": 1, "N 2p": 1, "the rest": 2}, "shares_of_the_lowest_empty_state_percent": {"Br 4p": 47, "Cu 3d": 46, "C 2p": 2, "N 2p": 2, "the rest": 3}}, "structure": {"cell": {"a": 7.215, "b": 13.764, "c": 7.303, "beta": 100.84}, "sites": [["Cu", "2a", 0, 0, 0], ["C", "4e", 0.1289, 0.2425, 0.532], ["C", "4e", 0.3693, 0.1626, 0.9698], ["C", "4e", 0.3938, 0.1671, 0.4452], ["C", "4e", 0.4747, 0.2437, 0.9352], ["N", "4e", 0.0343, 0.7338, 0.9128], ["N", "4e", 0.2004, 0.1687, 0.0151], ["N", "4e", 0.2225, 0.1612, 0.4927], ["H", "4e", 0.095, 0.7041, 0.376], ["H", "4e", 0.0899, 0.6683, 0.8857], ["H", "4e", 0.1611, 0.0943, 0.4964], ["H", "4e", 0.3888, 0.7358, 0.6034], ["H", "4e", 0.4236, 0.0897, 0.9585], ["H", "4e", 0.4557, 0.0989, 0.4143], ["Br", "4e", 0.1757, 0.5511, 0.2527], ["Br", "4e", 0.2586, 0.5572, 0.7374]], "relaxed_in": "r²SCAN+rVV10", "starting_structure": "a measured one from the Crystallography Open Database"}, "ground_state": {"method": "r²SCAN+rVV10", "program": "our DFT code", "energy_above_hull_meV_per_atom": 168, "magnetic_order": "antiferromagnetic"}, "notes_on_the_results": {"notes": ["What a shell has below the lowest energy that is counted, as in the 2s bands of N, O and F, is left out, so its count can be short. That limit may run through a band here, so the marks and centres of H 1s may depend on it."]}, "run_times": {"this_property": ["Our DFT code, r²SCAN+rVV10 single point with density of states (124 atoms, 3×3×3 k-mesh, 120-point k-mesh for the density of states, spin-polarised): 64 min on 16 vCPUs (Intel Xeon)."]}}